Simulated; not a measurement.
{"formula": "LuPoBr", "space_group": "Pmmn", "property": "electric field gradients and quadrupole couplings", "method": {"name": "r²SCAN+rVV10", "program": "dft", "known_error": "In our tests on 74 crystals, 83 quadrupole couplings of various elements lay typically 10% from the measured ones, and within 25% four times in five, though small ones can be far off."}, "notes": ["The gradients are for atoms at rest. Vzz is the tensor's principal value of largest size. A coupling is the size of eQVzz/h, for the isotope's tabulated quadrupole moment Q (Stone, IAEA, INDC(NDS)-0833, 2021).", "Spin–orbit coupling is left out, which can move the gradients at and beside Lu and Po. In our tests it moved some heavy elements' by next to nothing, and Bi's in Bi₂Se₃ by over half.", "We haven't compared a gradient at Po with measurement, so the known error doesn't cover it.", "The remaining notes are on the crystal's structure and ground state.", "Nearly all the compounds of Po from which the hull is built are copies of like elements' compounds, so a missing competing phase is likelier than usual.", "The ground state's two gaps alone don't show whether spin–orbit coupling has inverted the bands.", "Without spin–orbit coupling, the gap in r²SCAN+rVV10 of a compound of Pb, Bi or Po can be far wider than the real one, as it is in PbTe and Bi₂Te₃.", "With spin–orbit coupling a gap in r²SCAN+rVV10 is usually too narrow, unless the bands are inverted, so it needn't be nearer the real one than the gap without."], "values": {"sites": {"Lu": {"Vzz_1e21_V_per_m2": 8.04, "asymmetry": 0.25, "isotope": "175Lu", "quadrupole_coupling_size_MHz": 679, "highest_NQR_line_MHz": 145}, "Po": {"Vzz_1e21_V_per_m2": 11.1, "asymmetry": 0.59}, "Br": {"Vzz_1e21_V_per_m2": -12.0, "asymmetry": 0.5, "Vzz_axis": "along b", "isotope": "79Br", "quadrupole_coupling_size_MHz": 89.5, "highest_NQR_line_MHz": 46.6}}}, "structure": {"origin_choice": 2, "cell": {"a": 4.143, "b": 6.126, "c": 8.111}, "sites": [["Lu", "2a", 0.25, 0.25, 0.141], ["Po", "2b", 0.25, 0.75, 0.1429], ["Br", "2b", 0.25, 0.75, 0.6335]], "relaxed_in": "r²SCAN+rVV10", "starting_structure": "a guess, made by putting other elements into another crystal's structure, with its cell estimated from like compounds, by learned potentials and a fit to DFT's volumes"}, "ground_state": {"method": "r²SCAN+rVV10", "program": "dft", "energy_above_hull_meV_per_atom": 34, "magnetic_order": "none"}, "notes_on_the_results": {"notes": ["By Löwdin's projections, Br's p orbital along the axis of Vzz holds 1.85 electrons, and the two across it 1.76 each on average. These counts move charge from anions to cations, so they compare only between sites with like neighbours, and to about 0.03 electron. In our tests an imbalance of under 0.2 electron followed the gradient poorly."]}, "run_times": {"this_property": ["r²SCAN+rVV10 single point with electric field gradients (6 atoms, 200 k-points): 33 s on 4 vCPUs (Intel Xeon).", "r²SCAN+rVV10 single point (6 atoms, 200 k-points): 38 s on 4 vCPUs (Intel Xeon).", "Together these used 4.7 vCPU-minutes."]}}